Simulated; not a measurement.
{"material": "amorphous Al₅₉Si₂₄Li₁₇ oxide", "nominal_atomic_percent": {"Al": 24.08, "Li": 6.94, "O": 59.18, "Si": 9.8}, "how_its_cells_were_made": "The learned potential PET-MAD-S 1.6 cooled 6 melts of about 101 atoms (starting temperature 4000 to 4300 K) at 110 to 120 K/ps, with its pressure corrected to DFT's, to 45% of their starting temperature, and then to 300 K in a few ps. VASP, in r²SCAN+rVV10 without spin, then relaxed each glass's atoms and volume at 0 K. Springs kept the hot anions from pairing. So fast a quench leaves more disorder than a real glass has, and the composition may really crystallise or unmix.", "cells": 6, "density": {"method": "The volume that VASP's r²SCAN+rVV10 gave after the learned potential's quench.", "known_error": "It was 4% from the measured density (root mean square) in 45 oxide glasses and dense films.", "g_per_cm3": 2.74}, "thermal_conductivity": {"method": "Calculated by the harmonic theory of Allen and Feldman, in r²SCAN+rVV10 without spin, by our plane-wave PAW DFT code. That relaxed each cell's atoms again at its volume, to 0.003 eV/Å, and found its force constants by perturbation theory, at 500 eV and Γ. They were interpolated to 4×4×4 wavevectors, with the long-ranged forces of the Born charges. A mode's diffusivity sums its couplings to the others by the heat flux, and we gave that sum's delta function a Gaussian's standard deviation of 1.4 to 1.5 meV, which is four spacings of the lower half of the modes. The modes have Bose–Einstein statistics, and the structure is frozen at every temperature. Anharmonicity, the long free paths of sound waves, any electrons' heat and a film's interfaces are left out.", "known_error": "It usually reads low, and it failed its check on films. For about 55 bulk oxide glasses at room temperature, it gave a median 0.8 of the measured value, and 0.65 to 1.1 for eight in ten. About a quarter of those were measured as diffusivities, which we multiplied by our own heat capacities. For 19 oxide and nitride films the median was 0.8 too, but that range was 0.5 to 1.6, and it predicted the changes between one laboratory's films no better than assuming none. In–Zn and In–Ga–Zn oxides read 0.45 to 0.75, and no oxide of Hf or Zr could be checked. Other temperatures are nearly unchecked, and the cold values can be much lower still, as Si₃N₄'s was at 100 K.", "numerical_tests": "In tests on three to fourteen oxide cells each, other k-points, a higher cutoff or HSE06 moved the value at 300 K by under 2%. Twice the atoms moved Al₂O₃'s by 2%, and SiO₂'s by −1 ± 8%. VASP's force constants, with our own sum, agreed within 3% in two cells.", "cautions": ["Some of these results are doubtful; see the notes after them."], "at_300_k_w_per_m_k": 1.22, "its_standard_error_over_the_cells": 0.02, "by_cell_at_300_k_w_per_m_k": {"1": 1.21, "2": 1.18, "3": 1.3, "4": 1.2, "5": 1.26, "6": 1.15}, "thermal_diffusivity_at_300_k_mm2_per_s": 0.536, "by_temperature_w_per_m_k": {"100 K": 0.515, "150 K": 0.779, "200 K": 0.973, "250 K": 1.11, "300 K": 1.22, "400 K": 1.35, "500 K": 1.43, "600 K": 1.48}, "notes_on_the_results": {"cautions": ["In cell 2, some interpolated modes away from Γ are imaginary, and are left out."]}}, "minimum_thermal_conductivity": {"method": "Cahill and Pohl's formula, for comparison, with the speeds of sound from Voigt's averages of VASP's r²SCAN+rVV10 elastic constants. For those a learned potential proposed how the ions follow a strain.", "known_error": "For about 75 oxides and nitrides, the value at 300 K was a median 1.0 times the measured one, and 0.7 to 1.6 for eight in ten. Such cells' Young's moduli average about a fifth under the measured ones, so the speeds are probably a tenth low.", "longitudinal_and_transverse_speeds_km_per_s": [6.87, 3.95], "at_300_k_w_per_m_k": 1.3, "at_high_temperature_w_per_m_k": 1.6}, "thermodynamics": {"method": "Our harmonic sums over the same r²SCAN+rVV10 modes of our DFT code, at constant volume.", "known_error": "They weren't checked against measurements. They leave out anharmonicity, expansion, the glass transition and the configurational entropy.", "heat_capacity_j_per_g_k": {"100 K": 0.263, "150 K": 0.444, "200 K": 0.599, "250 K": 0.726, "300 K": 0.829, "400 K": 0.975, "500 K": 1.07, "600 K": 1.13}, "vibrational_entropy_at_300_k_j_per_k_and_mole_of_atoms": 13.9, "zero_point_energy_mev_per_atom": 92.9}, "vibrations": {"method": "Our sums over the same harmonic r²SCAN+rVV10 modes and Allen–Feldman diffusivities of our DFT code, with the cells pooled. A participation ratio is 1 where all atoms share a mode's energy equally.", "known_error": "They weren't checked against measurements. In four cells of various glasses, VASP's wavenumbers agreed within about 5 cm⁻¹ (root mean square). So small a cell describes the lowest band poorly, and overstates a localised mode's participation ratio.", "columns": ["per cent of the modes", "their mean diffusivity in mm²/s", "per cent of the conductivity at 300 K", "their mean participation ratio at Γ", "per cent of the infrared intensity at Γ, by the Born charges of every cell"], "by_wavenumber_per_cm": {"0 to 100": [3.4, 1.069, 10.7, 0.39, 0.4], "100 to 200": [12.0, 0.726, 24.2, 0.47, 2.0], "200 to 300": [14.3, 0.616, 22.9, 0.47, 4.1], "300 to 400": [14.4, 0.534, 17.9, 0.48, 8.3], "400 to 500": [11.6, 0.436, 10.3, 0.46, 10.3], "500 to 600": [9.9, 0.351, 5.9, 0.37, 9.9], "600 to 700": [9.2, 0.33, 4.2, 0.34, 13.7], "700 to 800": [7.6, 0.23, 2.0, 0.26, 12.1], "800 to 900": [5.6, 0.171, 0.8, 0.14, 12.7], "900 to 1000": [5.4, 0.168, 0.6, 0.12, 10.7], "1000 to 1100": [4.5, 0.205, 0.5, 0.11, 10.6], "1100 to 1200": [2.0, 0.21, 0.2, 0.07, 4.9], "1200 to 1300": [0.1, 0.029, 0.0, 0.02, 0.3]}}, "dielectric_response": {"method": "Perturbation theory in r²SCAN+rVV10 by our DFT code, on a shifted 2×2×2 mesh, with the ions' part from the harmonic modes at Γ. One soft mode can dominate that part in a cell, so these are medians over every cell.", "known_error": "These weren't themselves checked against measurements. In 356 oxide cells both constants were a median 2% above those of a method in VASP, whose static constant erred by about 25% against measured oxides. That one was 1.6 to 1.8 times too high for five of nine films with much La or Zr, and only 0.4 to 0.6 of the four highest measured constants, those of Nb₂O₅, SrTa₂O₆, LaLuO₃ and a bismuth borate.", "electronic_dielectric_constant": 2.58, "static_dielectric_constant": 6.95, "mean_born_charges_e": {"Al": 2.7, "Li": 1.07, "O": -1.74, "Si": 3.12}}, "run_times": ["r²SCAN+rVV10 relaxation, perturbation theory with a field and Allen–Feldman sums in our DFT code, 6 runs (98 to 103 atoms): 349 to 407 s each on 16 vCPUs (AMD EPYC)."]}